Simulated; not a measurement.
{"formula": "LaGaO3", "space_group": "Pnma", "property": "an insulator's optical gap, which is its quasiparticle gap less the exciton's binding", "method": {"name": "G₀W₀ with the Wannier–Mott model, starting from the crystal as relaxed in r²SCAN", "program": "dft", "as_run": ["Optical gap by G₀W₀, with the Wannier–Mott model in place of the Bethe–Salpeter equation, in the DFT code, from r²SCAN's states on its structure from r²SCAN. Spin–orbit coupling, phonons and the ions' screening are left out."], "by_quantity": ["optical gap: G₀W₀ and the Wannier–Mott model, for the lowest exciton, which may be dark or indirect; with the binding by the Wannier–Mott model"], "in_general": "The lowest singlet exciton's binding energy is taken off G₀W₀'s gap from r²SCAN, which copper can make 1 eV too low. Spin–orbit coupling, phonons and the ions' screening are left out. The result missed 45 measured optical gaps above 3 eV by 0.4 eV on average, against HSE06's 0.8. It was 0.3 eV too high in d⁰ and f⁰ oxides under 5 eV, probably partly because our basis is incomplete, and averaged 0.3 too low above 5 eV. The DFT code calculates the quasiparticle levels and solves the equation. Our own scripts extrapolate both in k-points and basis, subtract the binding from the gap, and use the Wannier–Mott formula for an exciton that is too wide.", "caveats": ["r²SCAN puts the empty f levels of La among the d levels and mixes the two, which GW on fixed orbitals can't undo. Where those states form the conduction bottom, the gap can come out too wide. In our tests on eleven such crystals, a start from HSE06 gave from 0.7 eV less to 0.5 more than one from r²SCAN, and 0.2 less in the median, where in other wide gaps it gives 0.2 to 0.5 more.", "No parameter was fitted to measurement, but r²SCAN is G₀W₀'s usual start here because it came nearest to measured gaps in tests, which may have included this crystal."]}, "notes": ["Optical gap by G₀W₀, with the Wannier–Mott model in place of the Bethe–Salpeter equation, in the DFT code, from r²SCAN's states on its structure from r²SCAN. Spin–orbit coupling, phonons and the ions' screening are left out.", "r²SCAN puts the empty f levels of La among the d levels and mixes the two, which GW on fixed orbitals can't undo. Where those states form the conduction bottom, the gap can come out too wide. In our tests on eleven such crystals, a start from HSE06 gave from 0.7 eV less to 0.5 more than one from r²SCAN, and 0.2 less in the median, where in other wide gaps it gives 0.2 to 0.5 more."], "caution": "Some of these results are doubtful; see the notes after them.", "values": {"optical_gap_by_G₀W₀_and_the_Wannier–Mott_model_in_eV": "5.64 (with the binding by the Wannier–Mott model)", "energy_of_the_lowest_direct_exciton_by_G₀W₀_and_the_Wannier–Mott_model_in_eV": 5.75, "excess_of_the_least_direct_gap_over_the_band_gap_by_G₀W₀_before_the_exciton_in_eV": 0.11, "binding_energy_of_the_exciton_that_the_optical_gap_counts_in_eV": "0.22 (by the Wannier–Mott model)", "band_gap_by_G₀W₀_before_the_exciton_in_eV": 5.86, "is_found_to_have_a_dark_or_weak_lowest_exciton_with_no_bright_line_within_0.4_eV_(counted_as_no_if_its_brightness_isn't_calculated)": false}, "structure": {"cell": {"a": 5.501, "b": 7.782, "c": 5.522}, "sites": [["La", "4c", 0.0203, 0.25, 0.4947], ["Ga", "4a", 0, 0, 0], ["O", "4c", -0.0086, 0.25, 0.9307], ["O", "8d", 0.2261, 0.5371, 0.7267]], "relaxed_in": "r²SCAN", "starting_structure": "a measured one from the Crystallography Open Database"}, "notes_on_the_results": {"notes": ["Band gap by G₀W₀: 5.86 eV, indirect, from the zone-boundary point k = (0.5, 0, 0.5) to Γ. The least direct gap is 5.97 eV, at Γ. Here k is in the reciprocal axes of the conventional cell.", "The exciton is too wide for the equation's k-meshes, so its binding there isn't settled. The Wannier–Mott model stands in, with r²SCAN's masses and an electronic permittivity of 4.63 by perturbation theory. It gives a binding energy of 0.22 eV. The exciton's brightness isn't calculated.", "Optical gap: 5.64 eV, with a numerical error of about 0.13 eV. The binding energy is taken off the band gap, which lies a little under the least direct one."], "on_the_method": {"caveats": ["The exciton is too wide for the equation's k-meshes, so its binding there isn't settled. The Wannier–Mott model stands in, with r²SCAN's masses and an electronic permittivity of 4.63 by perturbation theory. It gives a binding energy of 0.22 eV."], "uncertainty_of_the_calculation": {"optical gap": "0.13 eV"}}}, "run_times": {"this_calculation": ["G₀W₀@r²SCAN quasiparticle energies with their ground state, 4 runs (20 atoms): from 35 s (2 k-points, 621 bands, 100 eV screening cutoff) to 10 min (16 k-points, 621 bands, 100 eV screening cutoff) on 4 vCPUs (AMD EPYC), summing to 23 min.", "G₀W₀@r²SCAN quasiparticle energies with their ground state, 2 runs (20 atoms): 6.6 min (2 k-points, 2,351 bands, 260 eV screening cutoff) and 18 min (32 k-points, 621 bands, 100 eV screening cutoff) on 16 vCPUs.", "r²SCAN single point with band energies (20 atoms, 36 k-points, bands at 6 k-points): 6 s on 4 vCPUs (AMD EPYC).", "r²SCAN single point with band energies, 2 runs (20 atoms, 150 k-points): 7 s (bands at 53 k-points) and 11 s (bands at 20 k-points) on 16 vCPUs.", "r²SCAN DFPT permittivity and Born charges with their ground state (20 atoms, 72 k-points): 1.9 min on 16 vCPUs (AMD EPYC).", "BSE@r²SCAN singlet and triplet excitons with their ground state and RPA screening, 4 runs (20 atoms, 14 valence and 9 conduction bands, 190 empty bands in the screening, 50 eV screening cutoff): from 2.0 min (24 k-points) to 8.4 min (168 k-points) on 16 vCPUs, summing to 16 min.", "Together these used 13 vCPU-hours."]}}